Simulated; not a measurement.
{"formula": "BaMnO2I", "space_group": "Cmcm", "property": "altermagnetism and spin splitting", "method": {"name": "r²SCAN+U+rVV10 (U = 1.7 eV on Mn)", "program": "dft", "known_error": "Its classing of a given order agreed with a second analysis for all 137 antiferromagnets in our tests, so it is as sure as the calculated order and structure."}, "notes": ["These values belong to the calculated collinear order, which may well not be the real one, and another order would have others.", "The values leave out spin–orbit coupling.", "The remaining notes are on the crystal's structure and ground state.", "In our tests on oxides, the gap in r²SCAN with a U missed measured ones by 0.5 eV on average, and was about as often too wide as too narrow.", "With spin–orbit coupling a gap in r²SCAN+U+rVV10 is usually too narrow, so it needn't be nearer the real one than the gap without.", "r²SCAN+U+rVV10 can choose the wrong magnetic order, or give one to a crystal that really has none."], "values": {"is_altermagnet": false, "largest_spin_moment_within_a_sphere_μB": 3.24}, "structure": {"cell": {"a": 6.122, "b": 13.893, "c": 5.559}, "sites": [["Ba", "4c", 0, 0.107, 0.25], ["Mn", "4c", 0, 0.4949, 0.25], ["O", "8e", 0.2895, 0, 0], ["I", "4c", 0, 0.7361, 0.25]], "relaxed_in": "r²SCAN+U+rVV10 (U = 1.7 eV on Mn)", "starting_structure": "a calculated one from the Alexandria database"}, "ground_state": {"method": "r²SCAN+U+rVV10", "program": "dft", "energy_above_hull_meV_per_atom": 1, "magnetic_order": "antiferromagnetic"}, "notes_on_the_results": {"notes": ["In the calculated order, spins are opposed in all of the Mn–Mn pairs at 2.78 Å. The real crystal's pattern can be another.", "It isn't an altermagnet, since an inversion takes one spin's atoms to the other's, which makes the two spins' bands the same at every k-point. None of the orders that were searched is one."]}}